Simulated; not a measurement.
{"material": "amorphous Ga₀.₅Si₀.₅O₁.₅N₀.₁₇ on Si", "family": "amorphous insulators on silicon, germanium and other cubic channels", "design": {"channel": "Si", "host": "Si", "guest": "Ga", "share": 0.5, "nitrogen": 0.1}, "what": "one cell of amorphous Ga₀.₅Si₀.₅O₁.₅N₀.₁₇", "formula": "Ga23N7O70Si23", "method": "Quenched from the melt with the learned potential PET-MAD, which also gave the vibrations, and relaxed with its cell in r²SCAN (our DFT code). The gap with vibrations is from one snapshot, so its difference from the gap at rest is noisy. A gap is at Γ. It passes over one filled level for every 20 anions, and up to as many empty ones that are spread over fewer than ten atoms. The optical permittivity is from r²SCAN in VASP.", "check_against_measurements": {"summary": "This method failed its check, against internal photoemission from one group on 12 channels and photoemission from seven groups on silicon. Between channels, a change in the insulator's conduction edge over the channel's valence edge was 0.68 eV off (root mean square), where 0.5 was allowed and predicting no change gives 0.70. A change of insulator was 0.69 eV off for electrons, against 0.64, and 0.87 for holes, against 0.92. Without silica, both were about twice as far off as predicting no change. Against internal photoemission, the conduction edges of insulators other than silica lay 0.5 eV too low on silicon, on average, and 0.5 eV too high on germanium. Barriers for holes were 0.7 eV too high on average, and Al₂O₃'s and HfO₂'s on silicon 0.9 to 2.3 eV too high. Nine of the alloy channels weren't compared, SiGe among them. The channel's gap, which the barrier for electrons subtracts, is unchecked, as are the density, the permittivity and the bonds.", "properties": {}}, "caveats": ["By our own rule, a cell is partly crystallised if its cations' strongest Bragg peak is over half a perfect crystal's. Glassy ones have 0.15 to 0.4 of it, and some lie between.", "The hybrid's gaps of these glasses can miss those of real films by about 2 eV either way. Silica's is 9.9 eV against a measured 8.9 (Afanas'ev and Stesmans, 2000)."], "quench_ps": 14.4, "partly_crystallised": false, "density_g_cm3": 3.258, "optical_permittivity_zz": 2.627, "gap_ev": {"r2scan": 3.35, "hse06": 4.507, "dielectric_dependent_pbe0": 6.566, "dielectric_dependent_pbe0_with_vibrations": 6.474}, "cations": {"Ga": {"anions_around": 4.217, "median_bond_angstrom": 1.884}, "Si": {"anions_around": 4.0, "median_bond_angstrom": 1.634}}, "largest_force_left_ev_angstrom": 0.065, "structure_from_learned_potential": {"lattice_angstrom": [[12.093, 0.0, 0.0], [0.0, 12.093, 0.0], [0.0, 0.0, 12.093]], "sites_fractional": [["O", 0.5878, 0.7442, 0.3085], ["O", 0.0766, 0.3739, 0.7412], ["Si", 0.1902, 0.0204, 0.3539], ["O", 0.8921, 0.4329, 0.4713], ["Si", 0.943, 0.4178, 0.7509], ["O", 0.339, 0.6054, 0.9939], ["O", 0.7179, 0.1833, 0.0675], ["Ga", 0.6471, 0.2978, 0.1294], ["Ga", 0.7189, 0.1388, 0.6215], ["O", 0.854, 0.9421, 0.7926], ["O", 0.9643, 0.7035, 0.8307], ["O", 0.7256, 0.123, 0.7779], ["Si", 0.3299, 0.4112, 0.2964], ["Ga", 0.3879, 0.0269, 0.3911], ["O", 0.507, 0.296, 0.0835], ["Ga", 0.6309, 0.249, 0.8209], ["O", 0.1576, 0.6018, 0.1895], ["O", 0.2822, 0.4045, 0.1685], ["O", 0.5091, 0.6099, 0.1453], ["Ga", 0.8499, 0.9723, 0.4575], ["O", 0.7036, 0.9887, 0.1647], ["O", 0.5232, 0.0795, 0.0646], ["O", 0.7461, 0.2533, 0.4988], ["Si", 0.6018, 0.0347, 0.4363], ["O", 0.0239, 0.966, 0.5648], ["O", 0.7193, 0.4573, 0.5951], ["Ga", 0.7686, 0.1947, 0.3545], ["O", 0.702, 0.569, 0.253], ["N", 0.1328, 0.8963, 0.3909], ["N", 0.5089, 0.934, 0.4092], ["O", 0.2978, 0.9987, 0.8281], ["Ga", 0.2296, 0.2849, 0.0696], ["Si", 0.6628, 0.3436, 0.5587], ["O", 0.8871, 0.3047, 0.706], ["O", 0.5599, 0.3558, 0.474], ["O", 0.0287, 0.3058, 0.3543], ["Ga", 0.155, 0.0628, 0.5925], ["Si", 0.9589, 0.4212, 0.3551], ["O", 0.4136, 0.7257, 0.4335], ["O", 0.3301, 0.1883, 0.0205], ["Ga", 0.5637, 0.8895, 0.6387], ["O", 0.9502, 0.0183, 0.0915], ["Si", 0.3065, 0.8959, 0.7364], ["O", 0.1059, 0.2115, 0.5584], ["O", 0.215, 0.9197, 0.6365], ["O", 0.2044, 0.6667, 0.3898], ["Si", 0.0383, 0.859, 0.2959], ["O", 0.5198, 0.147, 0.3983], ["Si", 0.6196, 0.6623, 0.2083], ["O", 0.8757, 0.1615, 0.2532], ["Ga", 0.9797, 0.6651, 0.991], ["O", 0.8354, 0.8447, 0.5286], ["Ga", 0.0429, 0.6466, 0.7124], ["Si", 0.5379, 0.2804, 0.3653], ["O", 0.1246, 0.9556, 0.9674], ["O", 0.5369, 0.7084, 0.9532], ["O", 0.6065, 0.041, 0.5736], ["N", 0.2532, 0.8062, 0.8346], ["O", 0.9703, 0.8091, 0.0277], ["Si", 0.7253, 0.9934, 0.8255], ["Ga", 0.0173, 0.2109, 0.2264], ["O", 0.0918, 0.2483, 0.1081], ["O", 0.9546, 0.4698, 0.8723], ["O", 0.5073, 0.2005, 0.8834], ["O", 0.7667, 0.7175, 0.6891], ["Ga", 0.1106, 0.4647, 0.8738], ["Si", 0.5315, 0.7923, 0.4201], ["O", 0.7479, 0.7983, 0.9191], ["N", 0.2555, 0.0876, 0.4659], ["O", 0.0413, 0.5241, 0.3561], ["Si", 0.8325, 0.5178, 0.5538], ["O", 0.6903, 0.379, 0.8623], ["O", 0.1252, 0.6081, 0.9734], ["Ga", 0.1152, 0.8412, 0.5358], ["Si", 0.6713, 0.7115, 0.9783], ["Ga", 0.3006, 0.8818, 0.1811], ["N", 0.616, 0.7838, 0.534], ["O", 0.0581, 0.1003, 0.7324], ["O", 0.7101, 0.4261, 0.0757], ["O", 0.4404, 0.3328, 0.2968], ["O", 0.3365, 0.7467, 0.2319], ["O", 0.1015, 0.8922, 0.1781], ["O", 0.2045, 0.4085, 0.9753], ["Ga", 0.237, 0.6661, 0.8804], ["Si", 0.033, 0.9197, 0.059], ["O", 0.6836, 0.7297, 0.1105], ["Ga", 0.8453, 0.0145, 0.1998], ["Si", 0.1045, 0.6287, 0.3062], ["O", 0.1036, 0.1194, 0.32], ["O", 0.0614, 0.7154, 0.5864], ["O", 0.6993, 0.0061, 0.9519], ["Si", 0.7509, 0.7465, 0.56], ["O", 0.7176, 0.5889, 0.9388], ["N", 0.7307, 0.0477, 0.3878], ["O", 0.8748, 0.4067, 0.254], ["O", 0.9205, 0.5245, 0.664], ["O", 0.9168, 0.5773, 0.0885], ["O", 0.3195, 0.8893, 0.0352], ["O", 0.9215, 0.9314, 0.3142], ["O", 0.8512, 0.0754, 0.585], ["Ga", 0.8118, 0.5137, 0.1662], ["Ga", 0.8355, 0.7797, 0.8028], ["Ga", 0.0267, 0.2399, 0.6825], ["Si", 0.6573, 0.0629, 0.0645], ["O", 0.7991, 0.6334, 0.4996], ["O", 0.3621, 0.5391, 0.3213], ["O", 0.2499, 0.3551, 0.3859], ["O", 0.6274, 0.2671, 0.6639], ["N", 0.2993, 0.0066, 0.2664], ["O", 0.4209, 0.8764, 0.6762], ["O", 0.1668, 0.5741, 0.7716], ["Ga", 0.1643, 0.2382, 0.4199], ["Ga", 0.9428, 0.009, 0.6877], ["O", 0.527, 0.4931, 0.9616], ["O", 0.6515, 0.2771, 0.2873], ["Ga", 0.223, 0.527, 0.0805], ["Si", 0.6601, 0.4688, 0.9542], ["Si", 0.4742, 0.6055, 0.0151], ["Si", 0.248, 0.9176, 0.9279], ["Si", 0.3311, 0.6705, 0.3414], ["Si", 0.4633, 0.1917, 0.011], ["O", 0.6418, 0.9178, 0.7603], ["O", 0.0136, 0.7286, 0.3003]]}, "structure_after_r2scan": {"lattice_angstrom": [[11.966, 0.022, 0.119], [0.022, 12.143, 0.053], [0.119, 0.053, 12.166]], "sites_fractional": [["O", 0.5877, 0.7456, 0.3049], ["O", 0.0778, 0.3749, 0.7439], ["Si", 0.1887, 0.0206, 0.3522], ["O", 0.8925, 0.431, 0.4748], ["Si", 0.942, 0.4174, 0.7539], ["O", 0.3381, 0.605, 0.9944], ["O", 0.7215, 0.1794, 0.0666], ["Ga", 0.651, 0.294, 0.1294], ["Ga", 0.7139, 0.1366, 0.6211], ["O", 0.8527, 0.9411, 0.7894], ["O", 0.9628, 0.7035, 0.8307], ["O", 0.7251, 0.1224, 0.7766], ["Si", 0.3299, 0.4138, 0.296], ["Ga", 0.3884, 0.0291, 0.3837], ["O", 0.5099, 0.2934, 0.0848], ["Ga", 0.6331, 0.2491, 0.8208], ["O", 0.1573, 0.6057, 0.1896], ["O", 0.2832, 0.4079, 0.1689], ["O", 0.5057, 0.6106, 0.1462], ["Ga", 0.8496, 0.9722, 0.4565], ["O", 0.7047, 0.9858, 0.1638], ["O", 0.524, 0.0784, 0.0665], ["O", 0.746, 0.252, 0.5004], ["Si", 0.6007, 0.035, 0.4351], ["O", 0.0259, 0.9688, 0.5643], ["O", 0.7162, 0.4551, 0.5966], ["Ga", 0.7697, 0.1963, 0.3567], ["O", 0.6967, 0.5653, 0.2526], ["N", 0.1327, 0.8955, 0.3896], ["N", 0.5084, 0.9351, 0.4068], ["O", 0.3016, 0.9959, 0.8258], ["Ga", 0.2315, 0.289, 0.0718], ["Si", 0.6605, 0.3422, 0.5595], ["O", 0.8873, 0.3046, 0.7103], ["O", 0.5589, 0.354, 0.4741], ["O", 0.0285, 0.3061, 0.3565], ["Ga", 0.1565, 0.0637, 0.5915], ["Si", 0.9589, 0.4216, 0.3575], ["O", 0.4133, 0.7261, 0.432], ["O", 0.3306, 0.1894, 0.0242], ["Ga", 0.5657, 0.8878, 0.6366], ["O", 0.9511, 0.019, 0.0929], ["Si", 0.3064, 0.8937, 0.7349], ["O", 0.108, 0.2135, 0.5606], ["O", 0.2159, 0.9208, 0.6362], ["O", 0.2024, 0.6674, 0.3896], ["Si", 0.0383, 0.8588, 0.2964], ["O", 0.5188, 0.148, 0.3966], ["Si", 0.6174, 0.661, 0.2072], ["O", 0.8753, 0.1639, 0.2525], ["Ga", 0.9764, 0.6684, 0.9908], ["O", 0.8414, 0.8409, 0.521], ["Ga", 0.0459, 0.6475, 0.7148], ["Si", 0.5381, 0.2816, 0.3649], ["O", 0.1275, 0.9577, 0.9686], ["O", 0.537, 0.706, 0.9532], ["O", 0.6027, 0.0405, 0.5715], ["N", 0.2519, 0.8057, 0.835], ["O", 0.9716, 0.8112, 0.0271], ["Si", 0.7233, 0.9928, 0.8242], ["Ga", 0.0182, 0.2137, 0.23], ["O", 0.0927, 0.2526, 0.1116], ["O", 0.9518, 0.4698, 0.8739], ["O", 0.509, 0.1997, 0.8858], ["O", 0.7638, 0.7222, 0.6861], ["Ga", 0.1092, 0.465, 0.876], ["Si", 0.5318, 0.7938, 0.4171], ["O", 0.7474, 0.7962, 0.9164], ["N", 0.2546, 0.0878, 0.4617], ["O", 0.0409, 0.5246, 0.357], ["Si", 0.8322, 0.5155, 0.5571], ["O", 0.6917, 0.3775, 0.8637], ["O", 0.1225, 0.6089, 0.974], ["Ga", 0.1155, 0.8434, 0.5351], ["Si", 0.6721, 0.708, 0.9769], ["Ga", 0.2988, 0.8832, 0.1783], ["N", 0.6183, 0.7859, 0.5287], ["O", 0.0575, 0.0996, 0.732], ["O", 0.7138, 0.4229, 0.0753], ["O", 0.4421, 0.3361, 0.2967], ["O", 0.3365, 0.7498, 0.2324], ["O", 0.1028, 0.8903, 0.1775], ["O", 0.2032, 0.4104, 0.9776], ["Ga", 0.2368, 0.6657, 0.8812], ["Si", 0.0341, 0.9205, 0.0599], ["O", 0.6843, 0.7251, 0.108], ["Ga", 0.8448, 0.0176, 0.2022], ["Si", 0.1032, 0.6301, 0.3068], ["O", 0.1007, 0.1192, 0.3216], ["O", 0.0625, 0.7189, 0.5905], ["O", 0.6988, 0.0039, 0.9506], ["Si", 0.7534, 0.7463, 0.5561], ["O", 0.7196, 0.5863, 0.9372], ["N", 0.7318, 0.0485, 0.3859], ["O", 0.8749, 0.4085, 0.2577], ["O", 0.9184, 0.523, 0.6661], ["O", 0.9146, 0.5804, 0.0899], ["O", 0.3223, 0.887, 0.0328], ["O", 0.922, 0.9334, 0.3136], ["O", 0.8465, 0.0706, 0.5841], ["Ga", 0.8105, 0.512, 0.1673], ["Ga", 0.8346, 0.7801, 0.7982], ["Ga", 0.0299, 0.2413, 0.6866], ["Si", 0.6593, 0.0601, 0.0642], ["O", 0.801, 0.6308, 0.5015], ["O", 0.3617, 0.5408, 0.3216], ["O", 0.2484, 0.3556, 0.3846], ["O", 0.6228, 0.2662, 0.6649], ["N", 0.2988, 0.0071, 0.263], ["O", 0.4215, 0.8696, 0.6736], ["O", 0.1683, 0.5742, 0.7739], ["Ga", 0.165, 0.2369, 0.4208], ["Ga", 0.9425, 0.0114, 0.6857], ["O", 0.5279, 0.4915, 0.9666], ["O", 0.6537, 0.2777, 0.2872], ["Ga", 0.2202, 0.5285, 0.0809], ["Si", 0.6623, 0.4667, 0.9559], ["Si", 0.4736, 0.6043, 0.017], ["Si", 0.2508, 0.9166, 0.9269], ["Si", 0.331, 0.6722, 0.3407], ["Si", 0.4652, 0.1908, 0.0136], ["O", 0.6385, 0.9207, 0.7588], ["O", 0.0108, 0.7295, 0.3024]]}, "run_times": ["r²SCAN and HSE06 on the channel's crystal in our DFT code (8 atoms): 26 s on 16 vCPUs (Intel Xeon).", "melt, quench and vibrations of the glass with PET-MAD, 6 runs (123 atoms): 1,172 to 3,433 s each on 4 vCPUs (AMD EPYC, Intel Xeon).", "r²SCAN relaxation of the glass in our DFT code, 6 runs (123 atoms): 211 to 495 s each on 16 vCPUs (AMD EPYC, Intel Xeon).", "levels of the glass in our DFT code, once with HSE06 and twice with dielectric-dependent PBE0, 6 runs (123 atoms): 395 to 811 s each on 16 vCPUs (AMD EPYC, Intel Xeon).", "melt and quench of the insulator on the channel with PET-MAD, 10 runs (237 atoms): 650 to 1,381 s each on 16 vCPUs (AMD EPYC, Intel Xeon).", "r²SCAN relaxation of the stack in our DFT code, 10 runs (237 atoms): 126 to 229 s each on 16 vCPUs (AMD EPYC, Intel Xeon)."]}